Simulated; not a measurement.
{"formula": "Ra2GaGeN", "space_group": "P2_1/m", "property": "band gap", "method": {"name": "HSE06, without phonons or spin–orbit coupling, but for the values that name the coupling", "program": "dft", "known_error": "In our tests on 27 semiconductors to which it gave under 1 eV, HSE06 missed the measured gap by 0.2 eV on average."}, "notes": ["HSE06's band edges were sought on its k-mesh, at points where the ground state's bands lie at or near their edges, and where its own levels pointed to a narrower gap. So a place that symmetry doesn't fix is usually taken from those bands, and is only rough.", "The change that spin–orbit coupling makes to the gap is from HSE06 made self-consistent with it.", "Coordinates of k are in the reciprocal axes of the conventional cell.", "The remaining notes are on the crystal's structure and ground state.", "Nearly all the compounds of Ra from which the hull is built are copies of like elements' compounds, so a missing competing phase is likelier than usual."], "structure": {"cell": {"a": 7.432, "b": 4.248, "c": 9.569, "beta": 109.08}, "sites": [["Ra", "2e", 0.1875, 0.25, 0.3833], ["Ra", "2e", 0.2052, 0.25, 0.9602], ["Ga", "2e", 0.5402, 0.25, 0.7536], ["Ge", "2e", 0.652, 0.25, 0.2965], ["N", "2e", 0.8086, 0.25, 0.8279]], "relaxed_in": "r²SCAN+rVV10", "starting_structure": "a calculated one, made by putting other elements into a structure from the Materials Project or the Crystallography Open Database, with its cell estimated from like compounds, by learned potentials and a fit to DFT's volumes"}, "values": {"band_gap_eV": 0.47, "gap_type": "indirect", "valence_top_at": "zone-boundary point k = (0.5, 0, 0)", "conduction_bottom_at": "near k = (0.5, 0.46, −0.5)", "least_direct_gap_eV": 0.75, "least_direct_gap_at": "near k = (0.47, 0.42, −0.39)", "band_gap_with_spin_orbit_eV": 0.48, "least_direct_gap_with_spin_orbit_eV": 0.74}, "ground_state": {"method": "r²SCAN+rVV10", "program": "dft", "energy_above_hull_meV_per_atom": 0, "band_gap_eV": 0.2, "band_gap_with_spin_orbit_eV": 0.21, "magnetic_order": "none"}, "run_times": {"this_property": ["HSE06 single point with band energies, 3 runs (10 atoms, 48 k-points): from 24 s (bands at 9 k-points) to 48 s (bands at 15 k-points) on 32 vCPUs, summing to 1.9 min.", "HSE06 single point with band energies (10 atoms, 12 k-points, bands at 3 k-points): 15 s on 16 vCPUs (Intel Xeon).", "HSE06+SOC single point with band energies (10 atoms, 12 k-points, bands at 3 k-points): 8.9 min on 32 vCPUs (Intel Xeon).", "Together these used 5.8 vCPU-hours."]}}